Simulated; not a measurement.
{"formula": "La4SiSeS2", "space_group": "P2/m", "property": "electric field gradients and quadrupole couplings", "method": {"name": "r²SCAN+rVV10", "program": "dft", "known_error": "In our tests on 74 crystals, 83 quadrupole couplings of various elements lay typically 10% from the measured ones, and within 25% four times in five, though small ones can be far off."}, "notes": ["The gradients are for atoms at rest. Vzz is the tensor's principal value of largest size. A coupling is the size of eQVzz/h, for the isotope's tabulated quadrupole moment Q (Stone, IAEA, INDC(NDS)-0833, 2021). A site's number counts its element's sites in the structure's order."], "caution": "Some of these results are doubtful; see the notes after them.", "values": {"sites": {"La1": {"Vzz_1e21_V_per_m2": -5.49, "asymmetry": 0.03, "Vzz_axis": "along its bonds to S and Si", "isotope": "139La", "quadrupole_coupling_size_MHz": 27.3, "highest_NQR_line_MHz": 5.86}, "La2": {"Vzz_1e21_V_per_m2": 5.35, "asymmetry": 0.33, "Vzz_axis": "along its bonds to S and Se", "isotope": "139La", "quadrupole_coupling_size_MHz": 26.6, "highest_NQR_line_MHz": 5.65}, "Si": {"Vzz_1e21_V_per_m2": 0.18, "asymmetry": 0.02}, "Se": {"Vzz_1e21_V_per_m2": -2.41, "asymmetry": 0.58}, "S1": {"Vzz_1e21_V_per_m2": -1.14, "asymmetry": 0.39, "isotope": "33S", "quadrupole_coupling_size_MHz": 1.91, "highest_NQR_line_MHz": 0.981}, "S2": {"Vzz_1e21_V_per_m2": -1.04, "asymmetry": 0.24, "isotope": "33S", "quadrupole_coupling_size_MHz": 1.75, "highest_NQR_line_MHz": 0.882}}}, "structure": {"cell": {"a": 7.338, "b": 4.266, "c": 7.409, "beta": 109.49}, "sites": [["La", "2m", 0.2555, 0, 0.759], ["La", "2n", 0.2522, 0.5, 0.2457], ["Si", "1a", 0, 0, 0], ["Se", "1f", 0, 0.5, 0.5], ["S", "1e", 0.5, 0.5, 0], ["S", "1g", 0.5, 0, 0.5]], "relaxed_in": "r²SCAN+rVV10", "starting_structure": "a calculated one from the Alexandria database"}, "ground_state": {"method": "r²SCAN+rVV10", "program": "dft", "energy_above_hull_meV_per_atom": 16, "magnetic_order": "none"}, "notes_on_the_results": {"notes": ["At Si, Se, S1 and S2, a coarser mesh of k-points may change the gradient by up to a quarter, or by 0.04 × 10²¹ V/m² where it is small."]}, "run_times": {"this_property": ["r²SCAN+rVV10 single point with electric field gradients, 2 runs (8 atoms): 15 s (864 k-points) and 27 s (1,760 k-points) on 16 vCPUs (AMD EPYC)."]}}